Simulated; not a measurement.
{"material": "Ni₄B₃ on β-Ga₂O₃(001)", "family": "contacts to zinc oxide and gallium oxide", "design": {"semiconductor": "beta-Ga2O3", "face": "(001)", "contact": "Ni4B3"}, "name": "Ni₄B₃ on β-Ga₂O₃(001)", "semiconductor": "beta-Ga2O3", "semiconductor_face": "(001)", "contact": "Ni4B3", "contact_structure": "relaxed from COD 1510942", "contact_space_group": "C2/c", "spin": "none, so any magnetic order is left out", "terminating_element": null, "segregated_element": null, "method": "Periodic cells of alternating semiconductor and contact, each with two interfaces and its own orientation of the contact, which takes the strain. The learned potential PET-MAD chose each cell's endings and arrangement. The DFT code then relaxed all but the semiconductor's middle in r²SCAN (PAW, 480 eV). A barrier joins r²SCAN's Fermi level to the bulk's HSE06 band edges through the electrostatic potential in that middle. It and the interface energy are means of the cell's two interfaces. The interface energy is against the bulk semiconductor and the strained contact, whose strain energy is the learned potential's, at the chemical potentials given, which are in the middle of any range that is left free, and against the pure element for any added atoms. That with no reservoir has each cell at the potentials that favour it least, of those that the two crystals allow. A relaxation has settled once its forces are under 0.12 eV/Å and the next step promises under 0.03 eV, or once they are under 0.35 eV/Å and two steps have gained under 0.03 eV.", "check_against_measurements": {"summary": "This method failed its comparison with measurements on such contacts. Against published electron barriers of 28 contacts on ZnO and β-Ga₂O₃, it was 0.57 eV off (root mean square), and 0.28 eV too low on average. The difference between two contacts was 0.75 eV off, which is worse than the 0.25 eV of predicting none, as it makes barriers vary with the metal far more than measured ones do. Compounds and interface energies are unchecked. That comparison came before the search was made to favour stoichiometric faces, and a rerun of most of its cases was still worse than predicting none. The calculated gaps of ZnO and β-Ga₂O₃ are only 2.50 and 4.19 eV, against a measured 3.35 (as quoted in Allen's thesis, University of Canterbury, 2008) and 4.88 (as quoted by Mock et al., Physical Review B 96, 245205, 2017), so hole barriers are probably too low. So these values are this method's, and aren't known to be a real contact's.", "properties": {}}, "notes": ["every interface is clean and at 0 K; the search lets the outer 3 to 4 Å of each crystal mix, which for a reactive metal can take up most or all of the contact, as that may be only 11 Å thick", "the search is short and can miss the lowest arrangement, and the barriers have no image lowering or band bending", "the k-mesh is shifted to leave out the zone's centre, so states at a band's very edge aren't sampled; a negative barrier means that the Fermi level lies in the band, and its size is rough", "in choosing the cells, any more or less O than a stoichiometric face has was priced at whichever end of the semiconductor's range of chemical potentials favours it least"], "caution": "Some of these results are doubtful; see the notes after them.", "electron_barrier_eV": 0.74, "hole_barrier_eV": 3.45, "hse06_band_gap_eV": 4.19, "interface_energy_J_per_m2": 1.53, "interface_energy_with_no_reservoir_J_per_m2": 1.6, "values_are": "means over the cells", "cells_without_a_result": 0, "barrier_standard_error_eV": 0.16, "barrier_standard_error_is": "from the 0.27 eV by which such a contact's cells usually scatter", "chemical_potentials_against_the_elements_eV": {"Ga": -2.61, "O": -1.74, "Ni": -0.24, "B": -0.33}, "cells": [{"contact_face": "(001)", "contact_strains_percent": [-2.8, -6.1], "area_angstrom2": 55.9, "formula": "B44Ga48Ni56O72", "electron_barrier_eV": 0.59, "hole_barrier_eV": 3.6, "interface_energy_J_per_m2": 1.55, "rough_electron_barriers_at_the_semiconductors_upper_and_lower_faces_from_the_field_in_its_middle_eV": [0.52, 0.66], "k_mesh": [4, 4, 1], "largest_force_eV_per_angstrom": 0.045, "relaxation_settled": true, "thickest_mixed_layer_angstrom": 0.0, "contact_atoms": 100, "contact_atoms_over_3.6_angstrom_from_the_semiconductors": 68, "structure_from_the_learned_potential": {"lattice_angstrom": [[4.557, 6.128, 0.0], [-4.557, 6.128, 0.0], [1.549, 3.413, 37.512]], "species": ["Ni", "Ni", "Ni", "Ni", "B", "B", "B", "B", "Ni", "Ni", "Ni", "Ni", "B", "Ni", "B", "B", "B", "Ni", "Ni", "Ni", "Ni", "Ni", "Ni", "Ni", "B", "B", "B", "O", "O", "Ga", "O", "Ga", "Ga", "O", "O", "O", "Ga", "Ga", "Ga", "O", "O", "O", "O", "O", "O", "Ga", "Ga", "Ga", "O", "O", "O", "Ga", "Ga", "Ga", "O", "O", "O", "O", "O", "O", "Ga", "Ga", "Ga", "O", "O", "O", "Ga", "Ga", "Ga", "O", "O", "O", "O", "O", "O", "Ga", "Ga", "Ga", "O", "O", "O", "Ga", "Ga", "Ga", "O", "O", "O", "O", "O", "O", "Ga", "Ga", "Ga", "O", "O", "O", "Ga", "Ga", "Ga", "O", "O", "O", "O", "O", "O", "Ga", "Ga", "Ga", "O", "O", "O", "Ga", "Ga", "Ga", "O", "O", "O", "O", "O", "O", "Ga", "Ga", "Ga", "O", "O", "O", "Ga", "Ga", "Ga", "O", "O", "O", "O", "O", "O", "Ga", "Ga", "Ga", "O", "O", "O", "Ga", "Ga", "Ga", "O", "O", "O", "B", "B", "B", "B", "B", "Ni", "Ni", "Ni", "Ni", "Ni", "Ni", "Ni", "Ni", "B", "B", "B", "B", "Ni", "Ni", "Ni", "Ni", "B", "B", "B", "B", "Ni", "Ni", "Ni", "Ni", "B", "B", "B", "B", "Ni", "Ni", "Ni", "Ni", "Ni", "Ni", "Ni", "Ni", "B", "B", "B", "B", "Ni", "Ni", "Ni", "Ni", "B", "B", "B", "B", "Ni", "Ni", "Ni", "Ni", "B", "B", "B", "B", "Ni", "Ni", "Ni", "Ni", "Ni", "Ni", "Ni", "Ni", "B", "B", "B", "B"], "cartesian_positions_angstrom": [[0.232, 4.969, -15.05], [0.196, 11.126, -15.03], [-2.119, 8.02, -15.011], [2.436, 8.003, -15.009], [-2.738, 3.756, -14.688], [-0.41, 6.874, -14.616], [-0.472, 0.754, -14.588], [1.839, 3.745, -14.591], [-2.035, 5.564, -14.409], [2.48, 5.599, -14.359], [0.158, 8.765, -14.316], [0.102, 2.703, -14.262], [-0.414, 5.653, -13.302], [-3.54, 6.849, -13.233], [1.88, 8.788, -13.162], [4.039, 5.638, -13.146], [1.724, 2.573, -13.094], [1.055, 6.926, -13.039], [-1.301, 7.416, -12.728], [0.929, 10.474, -12.715], [3.319, 7.529, -12.66], [-1.315, 9.972, -12.677], [1.045, 4.429, -12.547], [-1.362, 4.131, -12.439], [2.588, 5.675, -11.94], [-2.661, 5.714, -11.768], [-0.108, 5.75, -11.645], [2.906, 6.323, -10.754], [-2.904, 6.251, -10.565], [-0.008, 9.549, -10.484], [-0.058, 6.325, -10.454], [1.504, 3.43, -10.367], [-1.518, 3.388, -10.226], [0.02, 2.316, -9.936], [-1.531, 8.545, -9.934], [1.479, 8.537, -9.883], [0.003, 0.478, -9.453], [1.51, 6.697, -9.35], [-1.528, 6.738, -9.263], [-0.028, 10.849, -8.975], [1.513, 4.714, -8.892], [-1.511, 4.688, -8.806], [3.047, 6.77, -8.13], [-3.064, 6.762, -8.069], [0.004, 6.78, -8.023], [3.031, 4.801, -7.495], [-3.03, 4.814, -7.443], [-0.002, 4.82, -7.427], [-1.527, 9.04, -7.156], [-0.006, 2.922, -7.131], [1.529, 9.052, -7.122], [3.043, 8.083, -6.776], [1.508, 1.976, -6.759], [0.002, 8.131, -6.74], [-1.523, 5.198, -6.269], [-0.011, 11.277, -6.311], [1.533, 5.172, -6.292], [3.039, 7.588, -5.032], [-0.0, 7.602, -5.013], [-3.04, 7.596, -5.022], [-1.519, 4.751, -4.484], [0.0, 10.878, -4.484], [1.519, 4.751, -4.484], [-1.519, 9.885, -4.196], [0.0, 3.757, -4.196], [1.519, 9.885, -4.196], [-1.519, 7.976, -3.866], [0.0, 1.848, -3.866], [1.519, 7.976, -3.866], [-1.519, 6.085, -3.178], [0.0, 12.213, -3.178], [1.519, 6.085, -3.178], [3.038, 8.141, -2.462], [0.0, 8.141, -2.462], [-3.038, 8.141, -2.462], [3.038, 6.251, -1.775], [0.0, 6.251, -1.775], [-3.038, 6.251, -1.775], [3.038, 4.341, -1.445], [0.0, 4.341, -1.445], [-3.038, 4.341, -1.445], [-1.519, 3.348, -1.156], [0.0, 9.476, -1.156], [1.519, 3.348, -1.156], [-1.519, 6.604, -0.616], [0.0, 0.476, -0.616], [1.519, 6.604, -0.616], [-1.519, 2.88, 0.616], [0.0, 9.008, 0.616], [1.519, 2.88, 0.616], [-1.519, 6.136, 1.156], [0.0, 0.008, 1.156], [1.519, 6.136, 1.156], [3.038, 5.143, 1.445], [0.0, 5.143, 1.445], [-3.038, 5.143, 1.445], [-1.519, 9.361, 1.775], [0.0, 3.233, 1.775], [1.519, 9.361, 1.775], [-1.519, 7.471, 2.462], [0.0, 1.343, 2.462], [1.519, 7.471, 2.462], [-1.519, 3.399, 3.178], [0.0, 9.527, 3.178], [1.519, 3.399, 3.178], [3.038, 7.636, 3.866], [0.0, 7.636, 3.866], [-3.038, 7.636, 3.866], [3.038, 5.727, 4.196], [0.0, 5.727, 4.196], [-3.038, 5.727, 4.196], [-1.519, 4.734, 4.484], [0.0, 10.861, 4.484], [1.519, 4.734, 4.484], [-1.519, 8.018, 5.028], [0.001, 1.894, 5.034], [1.519, 8.012, 5.016], [-1.512, 4.298, 6.287], [-0.003, 10.416, 6.277], [1.515, 4.33, 6.309], [1.522, 7.488, 6.743], [-1.526, 7.514, 6.767], [0.008, 1.397, 6.778], [-3.038, 6.556, 7.122], [3.047, 6.56, 7.132], [-0.005, 6.561, 7.141], [-3.04, 4.66, 7.427], [3.049, 4.67, 7.446], [-0.008, 4.666, 7.462], [1.525, 8.829, 8.041], [-1.544, 8.858, 8.081], [0.018, 2.719, 8.119], [0.007, 10.922, 8.833], [-1.525, 4.762, 8.872], [1.516, 4.767, 8.965], [-0.009, 8.899, 9.284], [-1.516, 2.803, 9.363], [1.52, 2.865, 9.469], [-0.035, 7.063, 9.889], [3.036, 7.075, 9.892], [-2.998, 7.128, 9.888], [0.022, 12.21, 10.268], [-1.519, 6.019, 10.329], [1.498, 6.096, 10.364], [1.464, 9.317, 10.472], [-1.385, 9.354, 10.602], [-0.082, 3.195, 10.683], [1.378, 9.631, 11.76], [-1.108, 9.599, 11.886], [-0.331, 3.579, 11.984], [1.827, 6.747, 12.552], [-2.738, 6.719, 12.558], [0.315, 11.505, 12.565], [-1.911, 4.909, 12.587], [0.333, 5.487, 12.686], [0.325, 8.045, 12.927], [2.589, 4.904, 12.927], [0.336, 1.783, 12.944], [2.632, 8.546, 13.033], [-1.98, 8.52, 13.286], [1.051, 3.675, 13.261], [3.413, 6.678, 13.351], [-1.137, 6.69, 13.383], [1.181, 9.845, 13.435], [-0.528, 3.774, 14.468], [-0.472, 9.912, 14.535], [1.703, 6.702, 14.587], [-2.843, 6.641, 14.595], [1.072, 2.482, 14.82], [1.126, 8.632, 14.865], [3.403, 5.588, 14.92], [-1.091, 5.602, 14.965], [1.756, 4.314, 15.208], [-0.578, 1.345, 15.234], [-0.563, 7.494, 15.244], [-2.761, 4.349, 15.239], [-3.451, 7.496, 16.361], [-1.151, 4.408, 16.365], [-1.177, 10.544, 16.367], [1.108, 7.509, 16.371], [0.322, 11.8, 16.795], [2.596, 8.745, 16.883], [-1.962, 8.742, 16.883], [0.322, 5.677, 16.793], [-1.955, 6.256, 16.938], [0.324, 3.182, 16.879], [0.324, 9.322, 16.914], [2.599, 6.255, 16.924], [-2.749, 4.443, 17.394], [-0.469, 1.374, 17.384], [-0.465, 7.506, 17.39], [1.796, 4.44, 17.38], [-3.391, 7.557, 18.525], [-1.089, 4.487, 18.513], [-1.101, 10.623, 18.51], [1.169, 7.554, 18.531], [4.036, 6.374, 18.857], [1.762, 9.443, 18.876], [1.756, 3.318, 18.869], [-0.525, 6.374, 18.862], [-3.38, 5.21, 19.196], [-1.1, 2.128, 19.214], [-1.109, 8.258, 19.209], [1.179, 5.211, 19.2], [-2.756, 8.31, 20.34], [-0.463, 5.25, 20.34], [-0.468, 11.38, 20.34], [1.815, 8.3, 20.342], [-1.954, 6.49, 20.813], [0.329, 3.445, 20.806], [0.33, 9.564, 20.772], [2.602, 6.494, 20.838], [0.326, 0.94, 20.899], [-1.955, 4.01, 20.856], [2.602, 4.017, 20.856], [0.32, 7.072, 20.91], [-3.448, 5.249, 21.382], [-1.146, 2.192, 21.349], [-1.176, 8.325, 21.325], [1.116, 5.264, 21.4]]}, "structure_relaxed_in_r2scan": {"lattice_angstrom": [[4.557, 6.128, 0.0], [-4.557, 6.128, 0.0], [1.548, 3.38, 37.525]], "species": ["Ni", "Ni", "Ni", "Ni", "B", "B", "B", "B", "Ni", "Ni", "Ni", "Ni", "B", "Ni", "B", "B", "B", "Ni", "Ni", "Ni", "Ni", "Ni", "Ni", "Ni", "B", "B", "B", "O", "O", "Ga", "O", "Ga", "Ga", "O", "O", "O", "Ga", "Ga", "Ga", "O", "O", "O", "O", "O", "O", "Ga", "Ga", "Ga", "O", "O", "O", "Ga", "Ga", "Ga", "O", "O", "O", "O", "O", "O", "Ga", "Ga", "Ga", "O", "O", "O", "Ga", "Ga", "Ga", "O", "O", "O", "O", "O", "O", "Ga", "Ga", "Ga", "O", "O", "O", "Ga", "Ga", "Ga", "O", "O", "O", "O", "O", "O", "Ga", "Ga", "Ga", "O", "O", "O", "Ga", "Ga", "Ga", "O", "O", "O", "O", "O", "O", "Ga", "Ga", "Ga", "O", "O", "O", "Ga", "Ga", "Ga", "O", "O", "O", "O", "O", "O", "Ga", "Ga", "Ga", "O", "O", "O", "Ga", "Ga", "Ga", "O", "O", "O", "O", "O", "O", "Ga", "Ga", "Ga", "O", "O", "O", "Ga", "Ga", "Ga", "O", "O", "O", "B", "B", "B", "B", "B", "Ni", "Ni", "Ni", "Ni", "Ni", "Ni", "Ni", "Ni", "B", "B", "B", "B", "Ni", "Ni", "Ni", "Ni", "B", "B", "B", "B", "Ni", "Ni", "Ni", "Ni", "B", "B", "B", "B", "Ni", "Ni", "Ni", "Ni", "Ni", "Ni", "Ni", "Ni", "B", "B", "B", "B", "Ni", "Ni", "Ni", "Ni", "B", "B", "B", "B", "Ni", "Ni", "Ni", "Ni", "B", "B", "B", "B", "Ni", "Ni", "Ni", "Ni", "Ni", "Ni", "Ni", "Ni", "B", "B", "B", "B"], "cartesian_positions_angstrom": [[0.255, 4.973, -15.089], [0.207, 11.152, -15.035], [-2.095, 8.046, -15.036], [2.453, 8.058, -15.012], [-2.764, 3.79, -14.681], [-0.371, 6.887, -14.665], [-0.473, 0.777, -14.618], [1.879, 3.765, -14.649], [-2.009, 5.579, -14.444], [2.489, 5.61, -14.367], [0.158, 8.787, -14.282], [0.16, 2.725, -14.302], [-0.372, 5.639, -13.348], [-3.539, 6.881, -13.258], [1.87, 8.828, -13.144], [4.047, 5.657, -13.136], [1.789, 2.601, -13.108], [1.069, 6.943, -13.022], [-1.295, 7.372, -12.781], [0.952, 10.538, -12.708], [3.33, 7.568, -12.759], [-1.302, 9.994, -12.547], [1.056, 4.45, -12.574], [-1.335, 4.129, -12.467], [2.633, 5.761, -11.947], [-2.654, 5.854, -11.796], [-0.128, 5.809, -11.691], [2.921, 6.305, -10.689], [-2.92, 6.262, -10.541], [-0.01, 9.552, -10.467], [-0.058, 6.317, -10.459], [1.528, 3.418, -10.396], [-1.523, 3.393, -10.259], [0.023, 2.34, -9.92], [-1.521, 8.549, -9.854], [1.479, 8.542, -9.859], [-0.008, 0.493, -9.463], [1.51, 6.691, -9.362], [-1.527, 6.733, -9.263], [-0.015, 10.863, -8.922], [1.508, 4.713, -8.87], [-1.516, 4.69, -8.796], [3.041, 6.777, -8.111], [-3.06, 6.768, -8.052], [0.005, 6.78, -8.017], [3.031, 4.814, -7.498], [-3.037, 4.824, -7.455], [-0.0, 4.823, -7.442], [-1.526, 9.061, -7.093], [-0.006, 2.933, -7.089], [1.525, 9.067, -7.079], [3.039, 8.09, -6.78], [1.509, 1.98, -6.762], [0.001, 8.13, -6.744], [-1.522, 5.198, -6.26], [-0.011, 11.29, -6.291], [1.528, 5.178, -6.279], [3.038, 7.608, -5.018], [-0.0, 7.614, -5.001], [-3.04, 7.612, -5.009], [-1.519, 4.751, -4.484], [0.0, 10.878, -4.484], [1.519, 4.751, -4.484], [-1.519, 9.885, -4.196], [0.0, 3.757, -4.196], [1.519, 9.885, -4.196], [-1.519, 7.976, -3.866], [0.0, 1.848, -3.866], [1.519, 7.976, -3.866], [-1.519, 6.085, -3.178], [0.0, 12.213, -3.178], [1.519, 6.085, -3.178], [3.038, 8.141, -2.462], [0.0, 8.141, -2.462], [-3.038, 8.141, -2.462], [3.038, 6.251, -1.775], [0.0, 6.251, -1.775], [-3.038, 6.251, -1.775], [3.038, 4.341, -1.445], [0.0, 4.341, -1.445], [-3.038, 4.341, -1.445], [-1.519, 3.348, -1.156], [0.0, 9.476, -1.156], [1.519, 3.348, -1.156], [-1.519, 6.604, -0.616], [0.0, 0.476, -0.616], [1.519, 6.604, -0.616], [-1.519, 2.88, 0.616], [0.0, 9.008, 0.616], [1.519, 2.88, 0.616], [-1.519, 6.136, 1.156], [0.0, 0.008, 1.156], [1.519, 6.136, 1.156], [3.038, 5.143, 1.445], [0.0, 5.143, 1.445], [-3.038, 5.143, 1.445], [-1.519, 9.361, 1.775], [0.0, 3.233, 1.775], [1.519, 9.361, 1.775], [-1.519, 7.471, 2.462], [0.0, 1.343, 2.462], [1.519, 7.471, 2.462], [-1.519, 3.399, 3.178], [0.0, 9.527, 3.178], [1.519, 3.399, 3.178], [3.038, 7.636, 3.866], [0.0, 7.636, 3.866], [-3.038, 7.636, 3.866], [3.038, 5.727, 4.196], [0.0, 5.727, 4.196], [-3.038, 5.727, 4.196], [-1.519, 4.734, 4.484], [0.0, 10.861, 4.484], [1.519, 4.734, 4.484], [-1.52, 8.0, 5.017], [-0.0, 1.872, 5.019], [1.519, 7.998, 5.003], [-1.518, 4.289, 6.271], [-0.005, 10.41, 6.263], [1.512, 4.314, 6.288], [1.514, 7.486, 6.747], [-1.528, 7.51, 6.776], [0.001, 1.385, 6.78], [-3.042, 6.54, 7.076], [3.038, 6.543, 7.082], [-0.009, 6.536, 7.077], [-3.042, 4.654, 7.438], [3.039, 4.66, 7.452], [-0.01, 4.648, 7.469], [1.52, 8.827, 8.031], [-1.549, 8.857, 8.071], [0.005, 2.703, 8.101], [-0.002, 10.925, 8.811], [-1.527, 4.756, 8.848], [1.508, 4.756, 8.917], [-0.019, 8.924, 9.293], [-1.522, 2.794, 9.374], [1.51, 2.85, 9.487], [-0.049, 7.079, 9.796], [3.015, 7.052, 9.853], [-2.997, 7.108, 9.86], [0.014, 12.217, 10.295], [-1.503, 6.018, 10.34], [1.462, 6.1, 10.337], [1.462, 9.336, 10.467], [-1.402, 9.373, 10.6], [-0.087, 3.174, 10.641], [1.378, 9.61, 11.779], [-1.112, 9.614, 11.9], [-0.305, 3.524, 11.981], [1.841, 6.758, 12.555], [-2.729, 6.733, 12.596], [0.323, 11.497, 12.543], [-1.902, 4.924, 12.587], [0.359, 5.481, 12.486], [0.33, 8.069, 12.958], [2.589, 4.908, 12.957], [0.331, 1.804, 13.003], [2.639, 8.545, 12.993], [-1.984, 8.506, 13.267], [1.05, 3.694, 13.221], [3.42, 6.68, 13.342], [-1.086, 6.678, 13.38], [1.207, 9.864, 13.455], [-0.519, 3.787, 14.47], [-0.45, 9.912, 14.537], [1.673, 6.682, 14.596], [-2.848, 6.632, 14.616], [1.072, 2.482, 14.832], [1.141, 8.634, 14.883], [3.384, 5.596, 14.902], [-1.084, 5.619, 14.994], [1.765, 4.296, 15.206], [-0.586, 1.345, 15.245], [-0.568, 7.51, 15.246], [-2.749, 4.353, 15.253], [-3.436, 7.496, 16.383], [-1.126, 4.409, 16.377], [-1.15, 10.549, 16.364], [1.13, 7.509, 16.381], [0.331, 11.809, 16.841], [2.603, 8.757, 16.913], [-1.956, 8.751, 16.919], [0.331, 5.688, 16.81], [-1.94, 6.25, 16.924], [0.338, 3.181, 16.876], [0.335, 9.32, 16.902], [2.613, 6.248, 16.916], [-2.746, 4.447, 17.393], [-0.465, 1.381, 17.372], [-0.459, 7.515, 17.375], [1.809, 4.446, 17.356], [-3.378, 7.558, 18.534], [-1.078, 4.49, 18.524], [-1.083, 10.625, 18.518], [1.184, 7.549, 18.528], [4.062, 6.377, 18.863], [1.779, 9.443, 18.882], [1.794, 3.313, 18.868], [-0.501, 6.373, 18.858], [-3.356, 5.211, 19.207], [-1.082, 2.137, 19.21], [-1.088, 8.256, 19.208], [1.193, 5.2, 19.192], [-2.744, 8.303, 20.36], [-0.46, 5.245, 20.361], [-0.454, 11.368, 20.359], [1.827, 8.294, 20.344], [-1.945, 6.5, 20.838], [0.347, 3.448, 20.828], [0.351, 9.563, 20.77], [2.617, 6.494, 20.827], [0.335, 0.927, 20.874], [-1.941, 4.004, 20.863], [2.617, 4.004, 20.845], [0.331, 7.057, 20.867], [-3.42, 5.254, 21.387], [-1.118, 2.186, 21.328], [-1.15, 8.319, 21.317], [1.137, 5.266, 21.385]]}}, {"contact_face": "(001)", "contact_strains_percent": [-2.8, -6.1], "area_angstrom2": 55.9, "formula": "B55Ga48Ni72O72", "electron_barrier_eV": 0.77, "hole_barrier_eV": 3.42, "interface_energy_J_per_m2": 1.59, "rough_electron_barriers_at_the_semiconductors_upper_and_lower_faces_from_the_field_in_its_middle_eV": [0.69, 0.85], "k_mesh": [4, 4, 1], "largest_force_eV_per_angstrom": 0.098, "relaxation_settled": true, "thickest_mixed_layer_angstrom": 0.0, "contact_atoms": 127, "contact_atoms_over_3.6_angstrom_from_the_semiconductors": 96, "structure_from_the_learned_potential": {"lattice_angstrom": [[4.557, 6.128, 0.0], [-4.557, 6.128, 0.0], [1.324, 0.771, 41.282]], "species": ["Ni", "Ni", "Ni", "Ni", "B", "B", "B", "B", "Ni", "Ni", "Ni", "Ni", "B", "B", "Ni", "Ni", "B", "B", "Ni", "Ni", "Ni", "Ni", "Ni", "B", "B", "Ni", "B", "O", "O", "O", "Ga", "Ga", "Ga", "O", "O", "O", "Ga", "Ga", "Ga", "O", "O", "O", "O", "O", "O", "Ga", "Ga", "Ga", "O", "O", "O", "Ga", "Ga", "Ga", "O", "O", "O", "O", "O", "O", "Ga", "Ga", "Ga", "O", "O", "O", "Ga", "Ga", "Ga", "O", "O", "O", "O", "O", "O", "Ga", "Ga", "Ga", "O", "O", "O", "Ga", "Ga", "Ga", "O", "O", "O", "O", "O", "O", "Ga", "Ga", "Ga", "O", "O", "O", "Ga", "Ga", "Ga", "O", "O", "O", "O", "O", "O", "Ga", "Ga", "Ga", "O", "O", "O", "Ga", "Ga", "Ga", "O", "O", "O", "O", "O", "O", "Ga", "Ga", "Ga", "O", "O", "O", "Ga", "Ga", "Ga", "O", "O", "O", "O", "O", "O", "Ga", "Ga", "Ga", "O", "O", "O", "Ga", "Ga", "Ga", "O", "O", "O", "B", "Ni", "B", "B", "B", "Ni", "Ni", "Ni", "Ni", "Ni", "Ni", "B", "Ni", "B", "B", "B", "Ni", "Ni", "Ni", "Ni", "B", "B", "B", "B", "Ni", "Ni", "Ni", "Ni", "B", "B", "B", "B", "Ni", "Ni", "Ni", "Ni", "Ni", "Ni", "Ni", "Ni", "B", "B", "B", "B", "Ni", "Ni", "Ni", "Ni", "B", "B", "B", "B", "Ni", "Ni", "Ni", "Ni", "B", "B", "B", "B", "Ni", "Ni", "Ni", "Ni", "Ni", "Ni", "Ni", "Ni", "B", "B", "B", "B", "Ni", "Ni", "Ni", "Ni", "B", "B", "B", "B", "Ni", "Ni", "Ni", "Ni", "B", "B", "B", "B", "Ni", "Ni", "Ni", "Ni", "Ni", "Ni", "Ni", "Ni", "B", "B", "B", "B"], "cartesian_positions_angstrom": [[-3.549, 6.572, -15.063], [-1.341, 9.52, -14.964], [1.007, 6.587, -14.931], [-1.364, 3.413, -14.928], [1.606, 4.693, -14.711], [-2.972, 4.674, -14.654], [-0.719, 1.556, -14.637], [-0.646, 7.683, -14.404], [0.885, 2.842, -14.39], [3.321, 5.756, -14.346], [-1.205, 5.76, -14.278], [0.907, 8.985, -14.229], [-2.923, 5.82, -13.296], [1.612, 5.811, -13.136], [2.461, 7.672, -13.106], [-2.133, 7.696, -13.005], [-0.591, 8.912, -12.972], [-0.652, 2.916, -12.966], [0.154, 0.973, -12.78], [2.35, 4.053, -12.696], [-2.175, 4.06, -12.585], [0.153, 7.04, -12.552], [0.062, 10.723, -12.564], [0.937, 2.797, -12.379], [3.123, 5.91, -11.951], [0.098, 4.555, -11.919], [-3.066, 5.581, -11.611], [-0.003, 6.273, -10.787], [3.034, 6.262, -10.636], [-3.017, 6.269, -10.487], [-0.0, 9.579, -10.366], [-1.504, 3.415, -10.278], [1.492, 3.35, -10.191], [1.502, 8.524, -9.964], [-1.49, 8.526, -9.891], [-0.035, 2.334, -9.776], [1.47, 6.634, -9.51], [-1.434, 6.648, -9.43], [-0.027, 0.503, -9.303], [-0.012, 10.827, -8.876], [1.507, 4.7, -8.865], [-1.494, 4.707, -8.849], [0.022, 6.77, -8.118], [2.99, 6.75, -8.095], [-3.018, 6.758, -8.058], [-3.026, 4.836, -7.434], [3.026, 4.822, -7.435], [-0.002, 4.818, -7.43], [1.524, 9.066, -7.14], [-1.524, 9.057, -7.12], [-0.0, 2.923, -7.088], [0.005, 8.105, -6.79], [3.029, 8.087, -6.778], [-3.035, 8.087, -6.755], [-1.511, 5.201, -6.274], [-0.004, 11.317, -6.286], [1.513, 5.191, -6.279], [3.035, 7.598, -5.026], [0.001, 7.611, -5.037], [-3.037, 7.593, -5.011], [-1.519, 4.751, -4.484], [0.0, 10.878, -4.484], [1.519, 4.751, -4.484], [-1.519, 9.885, -4.196], [0.0, 3.757, -4.196], [1.519, 9.885, -4.196], [-1.519, 7.976, -3.866], [0.0, 1.848, -3.866], [1.519, 7.976, -3.866], [-1.519, 6.085, -3.178], [0.0, 12.213, -3.178], [1.519, 6.085, -3.178], [3.038, 8.141, -2.462], [0.0, 8.141, -2.462], [-3.038, 8.141, -2.462], [3.038, 6.251, -1.775], [0.0, 6.251, -1.775], [-3.038, 6.251, -1.775], [3.038, 4.341, -1.445], [0.0, 4.341, -1.445], [-3.038, 4.341, -1.445], [-1.519, 3.348, -1.156], [0.0, 9.476, -1.156], [1.519, 3.348, -1.156], [-1.519, 6.604, -0.616], [0.0, 0.476, -0.616], [1.519, 6.604, -0.616], [-1.519, 2.88, 0.616], [0.0, 9.008, 0.616], [1.519, 2.88, 0.616], [-1.519, 6.136, 1.156], [0.0, 0.008, 1.156], [1.519, 6.136, 1.156], [3.038, 5.143, 1.445], [0.0, 5.143, 1.445], [-3.038, 5.143, 1.445], [-1.519, 9.361, 1.775], [0.0, 3.233, 1.775], [1.519, 9.361, 1.775], [-1.519, 7.471, 2.462], [0.0, 1.343, 2.462], [1.519, 7.471, 2.462], [-1.519, 3.399, 3.178], [0.0, 9.527, 3.178], [1.519, 3.399, 3.178], [3.038, 7.636, 3.866], [0.0, 7.636, 3.866], [-3.038, 7.636, 3.866], [3.038, 5.727, 4.196], [0.0, 5.727, 4.196], [-3.038, 5.727, 4.196], [-1.519, 4.734, 4.484], [0.0, 10.861, 4.484], [1.519, 4.734, 4.484], [-1.516, 8.016, 5.029], [-0.002, 1.887, 5.018], [1.519, 8.007, 5.035], [-1.533, 4.279, 6.274], [0.01, 10.423, 6.281], [1.523, 4.289, 6.283], [-0.003, 1.396, 6.764], [1.515, 7.512, 6.786], [-1.508, 7.526, 6.782], [-3.036, 6.564, 7.1], [-0.001, 6.539, 7.116], [3.04, 6.554, 7.13], [3.053, 4.655, 7.424], [-0.018, 4.641, 7.421], [-3.037, 4.67, 7.436], [-0.02, 2.727, 8.071], [-1.478, 8.867, 8.098], [1.502, 8.845, 8.117], [-1.543, 4.778, 8.85], [1.527, 4.77, 8.859], [0.009, 10.92, 8.875], [1.544, 2.846, 9.321], [-1.606, 2.845, 9.44], [0.05, 8.996, 9.509], [-3.006, 7.153, 9.804], [-0.001, 7.082, 9.86], [3.025, 7.089, 9.907], [0.034, 12.253, 10.231], [1.524, 6.049, 10.256], [-1.539, 6.064, 10.279], [-0.033, 3.228, 10.505], [-1.499, 9.358, 10.653], [1.523, 9.344, 10.791], [0.013, 3.674, 11.743], [-3.116, 4.927, 11.94], [-1.576, 9.706, 11.972], [0.601, 6.731, 12.388], [-3.942, 6.69, 12.433], [1.461, 4.912, 12.535], [1.401, 8.538, 12.586], [-0.842, 5.427, 12.634], [3.757, 5.426, 12.756], [1.422, 2.392, 12.848], [-0.841, 1.824, 13.052], [-2.377, 6.549, 13.076], [-0.874, 7.92, 13.092], [2.223, 6.708, 13.135], [-0.048, 9.795, 13.197], [-0.056, 3.685, 13.403], [-1.828, 3.737, 14.33], [-1.774, 9.826, 14.389], [0.657, 6.595, 14.409], [-3.901, 6.624, 14.466], [2.25, 7.933, 14.549], [-2.288, 7.902, 14.704], [-0.063, 10.897, 14.782], [-0.067, 4.765, 14.825], [0.539, 9.014, 15.013], [-1.652, 6.059, 15.04], [2.899, 6.064, 15.058], [0.536, 2.883, 15.154], [-0.061, 5.954, 16.232], [-2.333, 9.02, 16.214], [2.235, 8.996, 16.138], [-0.066, 12.085, 16.24], [-0.848, 7.771, 16.694], [1.432, 4.71, 16.654], [-3.125, 4.699, 16.588], [-0.851, 1.631, 16.754], [1.434, 7.197, 16.734], [-0.84, 10.246, 16.757], [-0.857, 4.118, 16.768], [-3.115, 7.189, 16.779], [0.656, 9.001, 17.196], [2.907, 5.936, 17.224], [-1.641, 5.932, 17.215], [0.639, 2.878, 17.256], [0.007, 5.885, 18.361], [-2.272, 8.963, 18.368], [2.276, 8.95, 18.357], [0.007, 12.004, 18.359], [-1.696, 7.063, 18.695], [0.586, 4.0, 18.726], [0.588, 10.12, 18.688], [2.868, 7.064, 18.712], [0.006, 8.24, 19.039], [2.283, 5.181, 19.043], [-2.273, 5.168, 19.025], [0.006, 2.112, 19.066], [0.644, 5.13, 20.19], [-1.636, 8.19, 20.173], [2.918, 8.195, 20.186], [0.644, 11.251, 20.171], [1.438, 6.94, 20.654], [-0.843, 10.006, 20.643], [-0.842, 3.88, 20.66], [-3.119, 6.935, 20.638], [-0.845, 6.357, 20.72], [1.432, 3.304, 20.729], [1.432, 9.426, 20.722], [3.713, 6.362, 20.722], [-0.05, 8.171, 21.186], [2.224, 5.116, 21.206], [-2.332, 5.106, 21.192], [-0.052, 2.049, 21.199], [0.582, 5.063, 22.362], [-1.697, 8.123, 22.306], [2.861, 8.122, 22.337], [0.582, 11.186, 22.33], [2.277, 6.241, 22.699], [-0.004, 9.3, 22.658], [-0.006, 3.173, 22.694], [-2.27, 6.231, 22.658], [0.59, 7.414, 23.018], [2.859, 4.357, 23.011], [-1.704, 4.346, 23.028], [0.586, 1.277, 22.998], [-0.057, 4.31, 24.178], [-2.329, 7.358, 24.116], [2.206, 7.37, 24.18], [-0.036, 10.424, 24.146], [-0.838, 6.116, 24.607], [1.423, 3.053, 24.589], [1.433, 9.168, 24.667], [3.704, 6.123, 24.588], [1.435, 5.539, 24.805], [-0.841, 8.608, 24.608], [-0.842, 2.474, 24.68], [-3.127, 5.525, 24.718], [0.625, 7.375, 25.223], [2.944, 4.279, 25.128], [-1.646, 4.282, 25.188], [0.647, 1.219, 25.137]]}, "structure_relaxed_in_r2scan": {"lattice_angstrom": [[4.557, 6.128, 0.0], [-4.557, 6.128, 0.0], [1.331, 0.788, 41.277]], "species": ["Ni", "Ni", "Ni", "Ni", "B", "B", "B", "B", "Ni", "Ni", "Ni", "Ni", "B", "B", "Ni", "Ni", "B", "B", "Ni", "Ni", "Ni", "Ni", "Ni", "B", "B", "Ni", "B", "O", "O", "O", "Ga", "Ga", "Ga", "O", "O", "O", "Ga", "Ga", "Ga", "O", "O", "O", "O", "O", "O", "Ga", "Ga", "Ga", "O", "O", "O", "Ga", "Ga", "Ga", "O", "O", "O", "O", "O", "O", "Ga", "Ga", "Ga", "O", "O", "O", "Ga", "Ga", "Ga", "O", "O", "O", "O", "O", "O", "Ga", "Ga", "Ga", "O", "O", "O", "Ga", "Ga", "Ga", "O", "O", "O", "O", "O", "O", "Ga", "Ga", "Ga", "O", "O", "O", "Ga", "Ga", "Ga", "O", "O", "O", "O", "O", "O", "Ga", "Ga", "Ga", "O", "O", "O", "Ga", "Ga", "Ga", "O", "O", "O", "O", "O", "O", "Ga", "Ga", "Ga", "O", "O", "O", "Ga", "Ga", "Ga", "O", "O", "O", "O", "O", "O", "Ga", "Ga", "Ga", "O", "O", "O", "Ga", "Ga", "Ga", "O", "O", "O", "B", "Ni", "B", "B", "B", "Ni", "Ni", "Ni", "Ni", "Ni", "Ni", "B", "Ni", "B", "B", "B", "Ni", "Ni", "Ni", "Ni", "B", "B", "B", "B", "Ni", "Ni", "Ni", "Ni", "B", "B", "B", "B", "Ni", "Ni", "Ni", "Ni", "Ni", "Ni", "Ni", "Ni", "B", "B", "B", "B", "Ni", "Ni", "Ni", "Ni", "B", "B", "B", "B", "Ni", "Ni", "Ni", "Ni", "B", "B", "B", "B", "Ni", "Ni", "Ni", "Ni", "Ni", "Ni", "Ni", "Ni", "B", "B", "B", "B", "Ni", "Ni", "Ni", "Ni", "B", "B", "B", "B", "Ni", "Ni", "Ni", "Ni", "B", "B", "B", "B", "Ni", "Ni", "Ni", "Ni", "Ni", "Ni", "Ni", "Ni", "B", "B", "B", "B"], "cartesian_positions_angstrom": [[-3.558, 6.565, -15.079], [-1.346, 9.528, -14.97], [1.005, 6.577, -14.93], [-1.373, 3.413, -14.936], [1.614, 4.689, -14.724], [-2.972, 4.677, -14.652], [-0.727, 1.555, -14.671], [-0.637, 7.696, -14.42], [0.879, 2.853, -14.39], [3.314, 5.748, -14.36], [-1.201, 5.763, -14.274], [0.905, 8.988, -14.208], [-2.952, 5.824, -13.306], [1.61, 5.824, -13.121], [2.474, 7.669, -13.116], [-2.128, 7.687, -13.021], [-0.621, 8.934, -12.987], [-0.663, 2.917, -12.945], [0.147, 0.985, -12.812], [2.341, 4.064, -12.667], [-2.161, 4.089, -12.593], [0.153, 7.052, -12.559], [0.054, 10.725, -12.54], [0.939, 2.781, -12.376], [3.126, 5.958, -11.958], [0.101, 4.55, -11.905], [-3.098, 5.624, -11.635], [0.001, 6.278, -10.767], [3.03, 6.267, -10.616], [-3.01, 6.258, -10.475], [-0.009, 9.58, -10.371], [-1.499, 3.412, -10.288], [1.495, 3.363, -10.192], [1.503, 8.541, -9.931], [-1.497, 8.529, -9.861], [-0.026, 2.346, -9.746], [1.476, 6.647, -9.512], [-1.431, 6.646, -9.437], [-0.027, 0.507, -9.317], [-0.013, 10.834, -8.852], [1.514, 4.707, -8.846], [-1.492, 4.707, -8.832], [0.023, 6.776, -8.111], [2.998, 6.761, -8.083], [-3.021, 6.764, -8.051], [-3.026, 4.847, -7.443], [3.03, 4.836, -7.44], [0.001, 4.829, -7.436], [1.524, 9.079, -7.107], [-1.524, 9.071, -7.089], [0.002, 2.94, -7.055], [0.005, 8.112, -6.793], [3.033, 8.099, -6.78], [-3.035, 8.094, -6.759], [-1.51, 5.203, -6.265], [-0.002, 11.32, -6.273], [1.514, 5.196, -6.269], [3.036, 7.614, -5.018], [0.002, 7.624, -5.029], [-3.037, 7.607, -5.005], [-1.519, 4.751, -4.484], [0.0, 10.878, -4.484], [1.519, 4.751, -4.484], [-1.519, 9.885, -4.196], [0.0, 3.757, -4.196], [1.519, 9.885, -4.196], [-1.519, 7.976, -3.866], [0.0, 1.848, -3.866], [1.519, 7.976, -3.866], [-1.519, 6.085, -3.178], [0.0, 12.213, -3.178], [1.519, 6.085, -3.178], [3.038, 8.141, -2.462], [0.0, 8.141, -2.462], [-3.038, 8.141, -2.462], [3.038, 6.251, -1.775], [0.0, 6.251, -1.775], [-3.038, 6.251, -1.775], [3.038, 4.341, -1.445], [0.0, 4.341, -1.445], [-3.038, 4.341, -1.445], [-1.519, 3.348, -1.156], [0.0, 9.476, -1.156], [1.519, 3.348, -1.156], [-1.519, 6.604, -0.616], [0.0, 0.476, -0.616], [1.519, 6.604, -0.616], [-1.519, 2.88, 0.616], [0.0, 9.008, 0.616], [1.519, 2.88, 0.616], [-1.519, 6.136, 1.156], [0.0, 0.008, 1.156], [1.519, 6.136, 1.156], [3.038, 5.143, 1.445], [0.0, 5.143, 1.445], [-3.038, 5.143, 1.445], [-1.519, 9.361, 1.775], [0.0, 3.233, 1.775], [1.519, 9.361, 1.775], [-1.519, 7.471, 2.462], [0.0, 1.343, 2.462], [1.519, 7.471, 2.462], [-1.519, 3.399, 3.178], [0.0, 9.527, 3.178], [1.519, 3.399, 3.178], [3.038, 7.636, 3.866], [0.0, 7.636, 3.866], [-3.038, 7.636, 3.866], [3.038, 5.727, 4.196], [0.0, 5.727, 4.196], [-3.038, 5.727, 4.196], [-1.519, 4.734, 4.484], [0.0, 10.861, 4.484], [1.519, 4.734, 4.484], [-1.517, 7.999, 5.022], [-0.002, 1.872, 5.011], [1.519, 7.992, 5.027], [-1.53, 4.277, 6.264], [0.009, 10.418, 6.27], [1.523, 4.288, 6.272], [-0.002, 1.39, 6.769], [1.515, 7.505, 6.789], [-1.511, 7.517, 6.786], [-3.037, 6.547, 7.069], [-0.001, 6.528, 7.087], [3.04, 6.541, 7.096], [3.053, 4.645, 7.432], [-0.015, 4.632, 7.43], [-3.036, 4.657, 7.441], [-0.012, 2.722, 8.063], [-1.484, 8.86, 8.087], [1.504, 8.839, 8.109], [-1.537, 4.776, 8.832], [1.531, 4.77, 8.844], [0.007, 10.913, 8.851], [1.551, 2.846, 9.336], [-1.602, 2.845, 9.445], [0.049, 8.989, 9.516], [-3.008, 7.144, 9.774], [-0.004, 7.076, 9.836], [3.034, 7.082, 9.868], [0.037, 12.24, 10.233], [1.525, 6.052, 10.268], [-1.544, 6.061, 10.294], [-0.028, 3.23, 10.496], [-1.497, 9.361, 10.64], [1.529, 9.349, 10.766], [0.04, 3.636, 11.756], [-3.129, 4.936, 11.927], [-1.586, 9.652, 11.989], [0.597, 6.708, 12.398], [-3.956, 6.684, 12.436], [1.448, 4.894, 12.519], [1.39, 8.524, 12.59], [-0.864, 5.395, 12.64], [3.749, 5.402, 12.734], [1.409, 2.367, 12.875], [-0.859, 1.821, 13.055], [-2.378, 6.545, 13.086], [-0.894, 7.913, 13.064], [2.223, 6.683, 13.104], [-0.036, 9.782, 13.18], [-0.065, 3.662, 13.402], [-1.831, 3.718, 14.342], [-1.764, 9.815, 14.382], [0.642, 6.601, 14.401], [-3.918, 6.638, 14.471], [2.236, 7.913, 14.551], [-2.276, 7.889, 14.711], [-0.066, 10.9, 14.772], [-0.077, 4.763, 14.804], [0.539, 9.02, 15.002], [-1.662, 6.04, 15.037], [2.884, 6.049, 15.046], [0.542, 2.9, 15.158], [-0.046, 5.937, 16.231], [-2.321, 9.023, 16.216], [2.244, 8.99, 16.146], [-0.057, 12.078, 16.236], [-0.846, 7.755, 16.699], [1.431, 4.695, 16.715], [-3.124, 4.686, 16.636], [-0.848, 1.614, 16.768], [1.44, 7.193, 16.708], [-0.834, 10.248, 16.726], [-0.853, 4.118, 16.746], [-3.107, 7.189, 16.752], [0.654, 8.988, 17.175], [2.906, 5.927, 17.205], [-1.644, 5.925, 17.2], [0.634, 2.865, 17.244], [0.012, 5.888, 18.362], [-2.259, 8.961, 18.365], [2.288, 8.948, 18.351], [0.015, 12.005, 18.356], [-1.678, 7.064, 18.685], [0.608, 4.002, 18.717], [0.61, 10.122, 18.674], [2.889, 7.066, 18.699], [0.014, 8.243, 19.029], [2.29, 5.187, 19.045], [-2.264, 5.17, 19.026], [0.014, 2.113, 19.064], [0.636, 5.138, 20.198], [-1.644, 8.195, 20.176], [2.907, 8.202, 20.191], [0.636, 11.259, 20.176], [1.437, 6.937, 20.681], [-0.841, 10.0, 20.659], [-0.84, 3.873, 20.682], [-3.119, 6.931, 20.661], [-0.849, 6.37, 20.694], [1.432, 3.318, 20.702], [1.429, 9.439, 20.688], [3.709, 6.378, 20.688], [-0.042, 8.175, 21.168], [2.233, 5.119, 21.19], [-2.324, 5.107, 21.181], [-0.046, 2.053, 21.182], [0.576, 5.073, 22.357], [-1.7, 8.132, 22.297], [2.855, 8.127, 22.328], [0.571, 11.187, 22.316], [2.266, 6.25, 22.697], [-0.022, 9.308, 22.65], [-0.025, 3.185, 22.693], [-2.292, 6.238, 22.65], [0.579, 7.424, 23.014], [2.848, 4.36, 23.003], [-1.709, 4.352, 23.018], [0.575, 1.29, 22.983], [-0.056, 4.328, 24.191], [-2.324, 7.374, 24.113], [2.201, 7.388, 24.187], [-0.032, 10.436, 24.15], [-0.841, 6.119, 24.621], [1.415, 3.061, 24.606], [1.429, 9.175, 24.696], [3.696, 6.128, 24.583], [1.435, 5.561, 24.784], [-0.844, 8.629, 24.579], [-0.845, 2.494, 24.648], [-3.128, 5.543, 24.654], [0.609, 7.39, 25.215], [2.938, 4.289, 25.11], [-1.664, 4.3, 25.188], [0.637, 1.221, 25.113]]}}, {"contact_face": "(001)", "contact_strains_percent": [-2.2, -6.6], "area_angstrom2": 55.9, "formula": "B56Ga48Ni72O72", "electron_barrier_eV": 0.85, "hole_barrier_eV": 3.33, "interface_energy_J_per_m2": 1.44, "k_mesh": [4, 4, 1], "largest_force_eV_per_angstrom": 0.087, "relaxation_settled": true, "thickest_mixed_layer_angstrom": 0.0, "contact_atoms": 128, "contact_atoms_over_3.6_angstrom_from_the_semiconductors": 96, "structure_from_the_learned_potential": {"lattice_angstrom": [[4.557, 6.128, 0.0], [-4.557, 6.128, 0.0], [1.301, 2.705, 41.535]], "species": ["Ni", "Ni", "Ni", "Ni", "B", "B", "B", "B", "Ni", "Ni", "Ni", "Ni", "B", "B", "B", "Ni", "B", "Ni", "Ni", "Ni", "Ni", "Ni", "Ni", "Ni", "B", "B", "B", "B", "O", "O", "O", "Ga", "Ga", "Ga", "O", "O", "O", "Ga", "Ga", "Ga", "O", "O", "O", "O", "O", "O", "Ga", "Ga", "Ga", "O", "O", "O", "Ga", "Ga", "Ga", "O", "O", "O", "O", "O", "O", "Ga", "Ga", "Ga", "O", "O", "O", "Ga", "Ga", "Ga", "O", "O", "O", "O", "O", "O", "Ga", "Ga", "Ga", "O", "O", "O", "Ga", "Ga", "Ga", "O", "O", "O", "O", "O", "O", "Ga", "Ga", "Ga", "O", "O", "O", "Ga", "Ga", "Ga", "O", "O", "O", "O", "O", "O", "Ga", "Ga", "Ga", "O", "O", "O", "Ga", "Ga", "Ga", "O", "O", "O", "O", "O", "O", "Ga", "Ga", "Ga", "O", "O", "O", "Ga", "Ga", "Ga", "O", "O", "O", "O", "O", "O", "Ga", "Ga", "Ga", "O", "O", "O", "Ga", "Ga", "Ga", "O", "O", "O", "B", "B", "B", "B", "B", "Ni", "Ni", "Ni", "Ni", "Ni", "Ni", "Ni", "Ni", "B", "B", "B", "Ni", "Ni", "Ni", "Ni", "B", "B", "B", "B", "Ni", "Ni", "Ni", "Ni", "B", "B", "B", "B", "Ni", "Ni", "Ni", "Ni", "Ni", "Ni", "Ni", "Ni", "B", "B", "B", "B", "Ni", "Ni", "Ni", "Ni", "B", "B", "B", "B", "Ni", "Ni", "Ni", "Ni", "B", "B", "B", "B", "Ni", "Ni", "Ni", "Ni", "Ni", "Ni", "Ni", "Ni", "B", "B", "B", "B", "Ni", "Ni", "Ni", "Ni", "B", "B", "B", "B", "Ni", "Ni", "Ni", "Ni", "B", "B", "B", "B", "Ni", "Ni", "Ni", "Ni", "Ni", "Ni", "Ni", "Ni", "B", "B", "B", "B"], "cartesian_positions_angstrom": [[-0.33, 1.358, -15.196], [-1.465, 9.007, -15.144], [0.874, 5.946, -15.127], [-2.531, 4.449, -15.111], [-4.108, 5.589, -14.845], [-0.712, 7.094, -14.764], [-1.842, 2.531, -14.758], [1.588, 4.034, -14.689], [0.764, 8.5, -14.497], [-2.647, 6.938, -14.483], [-0.293, 3.792, -14.408], [3.14, 5.26, -14.407], [0.441, 6.85, -13.296], [-3.058, 5.24, -13.272], [-0.683, 2.24, -13.278], [-1.148, 5.634, -13.166], [2.704, 3.698, -13.176], [2.342, 7.201, -13.128], [0.044, 0.387, -12.956], [1.178, 2.531, -12.814], [1.264, 4.992, -12.733], [-1.099, 8.023, -12.749], [-2.171, 3.486, -12.725], [-0.033, 10.225, -12.578], [0.85, 8.45, -12.486], [-2.745, 6.808, -12.005], [3.086, 5.655, -11.886], [0.004, 6.179, -11.744], [-2.922, 6.444, -10.69], [3.057, 6.127, -10.61], [-0.012, 6.327, -10.448], [1.451, 3.441, -10.407], [-1.597, 3.407, -10.339], [0.0, 9.526, -10.264], [-0.057, 2.404, -9.929], [-1.562, 8.599, -9.872], [1.492, 8.47, -9.8], [0.03, 0.539, -9.459], [1.544, 6.629, -9.314], [-1.544, 6.726, -9.316], [0.05, 10.862, -8.9], [-1.554, 4.717, -8.897], [1.497, 4.696, -8.887], [3.068, 6.751, -8.094], [-3.062, 6.789, -8.092], [-0.017, 6.763, -8.027], [-0.013, 4.818, -7.451], [-3.034, 4.814, -7.454], [3.042, 4.818, -7.442], [-0.01, 2.93, -7.136], [-1.513, 9.058, -7.125], [1.522, 9.051, -7.105], [3.041, 8.09, -6.771], [1.513, 1.992, -6.768], [0.003, 8.107, -6.74], [-1.528, 5.182, -6.288], [0.003, 11.303, -6.292], [1.521, 5.175, -6.291], [3.04, 7.59, -5.027], [-0.001, 7.591, -5.009], [-3.038, 7.604, -5.031], [-1.519, 4.751, -4.484], [0.0, 10.878, -4.484], [1.519, 4.751, -4.484], [-1.519, 9.885, -4.196], [0.0, 3.757, -4.196], [1.519, 9.885, -4.196], [-1.519, 7.976, -3.866], [0.0, 1.848, -3.866], [1.519, 7.976, -3.866], [-1.519, 6.085, -3.178], [0.0, 12.213, -3.178], [1.519, 6.085, -3.178], [3.038, 8.141, -2.462], [0.0, 8.141, -2.462], [-3.038, 8.141, -2.462], [3.038, 6.251, -1.775], [0.0, 6.251, -1.775], [-3.038, 6.251, -1.775], [3.038, 4.341, -1.445], [0.0, 4.341, -1.445], [-3.038, 4.341, -1.445], [-1.519, 3.348, -1.156], [0.0, 9.476, -1.156], [1.519, 3.348, -1.156], [-1.519, 6.604, -0.616], [0.0, 0.476, -0.616], [1.519, 6.604, -0.616], [-1.519, 2.88, 0.616], [0.0, 9.008, 0.616], [1.519, 2.88, 0.616], [-1.519, 6.136, 1.156], [0.0, 0.008, 1.156], [1.519, 6.136, 1.156], [3.038, 5.143, 1.445], [0.0, 5.143, 1.445], [-3.038, 5.143, 1.445], [-1.519, 9.361, 1.775], [0.0, 3.233, 1.775], [1.519, 9.361, 1.775], [-1.519, 7.471, 2.462], [0.0, 1.343, 2.462], [1.519, 7.471, 2.462], [-1.519, 3.399, 3.178], [0.0, 9.527, 3.178], [1.519, 3.399, 3.178], [3.038, 7.636, 3.866], [0.0, 7.636, 3.866], [-3.038, 7.636, 3.866], [3.038, 5.727, 4.196], [0.0, 5.727, 4.196], [-3.038, 5.727, 4.196], [-1.519, 4.734, 4.484], [0.0, 10.861, 4.484], [1.519, 4.734, 4.484], [-1.519, 8.024, 5.024], [-0.001, 1.886, 5.031], [1.52, 8.014, 5.018], [-1.517, 4.294, 6.285], [0.004, 10.423, 6.283], [1.515, 4.304, 6.291], [1.52, 7.499, 6.753], [-1.52, 7.526, 6.769], [0.004, 1.382, 6.776], [-0.007, 6.55, 7.099], [-3.03, 6.553, 7.106], [3.04, 6.547, 7.123], [3.044, 4.659, 7.43], [-3.03, 4.66, 7.44], [-0.011, 4.659, 7.446], [1.536, 8.835, 8.056], [-1.525, 8.872, 8.082], [-0.005, 2.714, 8.1], [0.046, 10.915, 8.868], [1.475, 4.761, 8.899], [-1.516, 4.748, 8.898], [0.001, 8.956, 9.335], [-1.524, 2.777, 9.39], [1.494, 2.859, 9.426], [-0.002, 7.085, 9.792], [-2.986, 7.135, 9.825], [3.086, 7.015, 9.882], [-1.495, 6.072, 10.276], [1.518, 6.08, 10.29], [-4.462, 6.072, 10.316], [1.489, 9.209, 10.562], [-1.49, 9.494, 10.569], [-0.081, 3.086, 10.698], [-1.347, 9.927, 11.842], [1.386, 8.969, 11.907], [-0.203, 2.759, 12.029], [-2.491, 5.714, 12.32], [0.959, 7.258, 12.456], [0.42, 10.759, 12.617], [1.765, 5.436, 12.633], [-0.594, 6.052, 12.729], [0.559, 0.893, 12.749], [2.805, 7.666, 12.862], [1.687, 3.021, 12.912], [-0.453, 8.516, 13.074], [-1.81, 3.874, 13.123], [-2.09, 7.343, 13.219], [0.182, 4.261, 13.247], [3.583, 5.895, 13.272], [-1.377, 10.376, 14.372], [-2.523, 5.771, 14.416], [-0.199, 2.616, 14.451], [1.003, 7.173, 14.474], [-0.935, 7.06, 14.715], [2.444, 8.559, 14.756], [0.152, 11.584, 14.738], [1.293, 3.958, 14.774], [0.896, 9.7, 15.076], [-0.281, 5.09, 15.091], [-2.484, 8.185, 15.145], [3.21, 6.648, 15.159], [-0.983, 2.155, 16.267], [0.13, 6.74, 16.24], [-3.28, 5.208, 16.222], [2.434, 3.698, 16.229], [0.523, 3.366, 16.776], [1.658, 7.954, 16.771], [-1.764, 6.416, 16.758], [-0.624, 11.017, 16.764], [0.497, 0.898, 16.775], [1.625, 5.497, 16.739], [-1.792, 3.957, 16.751], [-0.644, 8.56, 16.762], [-2.557, 8.222, 17.28], [3.135, 6.688, 17.292], [-0.29, 5.162, 17.268], [0.853, 9.758, 17.257], [-1.028, 2.195, 18.406], [0.104, 6.786, 18.396], [-3.311, 5.253, 18.39], [2.392, 3.73, 18.394], [4.248, 6.4, 18.739], [0.83, 4.87, 18.716], [1.972, 9.47, 18.718], [-1.446, 7.941, 18.735], [-3.345, 7.707, 19.126], [2.344, 6.177, 19.126], [-1.069, 4.643, 19.122], [0.076, 9.238, 19.12], [-1.514, 3.008, 20.229], [-0.37, 7.603, 20.228], [-3.788, 6.072, 20.226], [1.904, 4.539, 20.224], [-0.737, 1.204, 20.741], [0.402, 5.799, 20.737], [-3.018, 4.269, 20.73], [-1.875, 8.865, 20.73], [0.371, 3.363, 20.773], [1.51, 7.96, 20.778], [-1.907, 6.43, 20.775], [-0.768, 11.026, 20.771], [1.148, 1.561, 21.283], [2.283, 6.158, 21.284], [-1.138, 4.625, 21.276], [0.006, 9.222, 21.28], [-1.583, 2.991, 22.383], [-0.437, 7.588, 22.387], [-3.851, 6.054, 22.392], [1.847, 4.518, 22.38], [-0.058, 4.291, 22.757], [1.081, 8.883, 22.785], [-2.337, 7.362, 22.791], [3.363, 5.826, 22.777], [0.655, 2.368, 23.113], [1.807, 6.972, 23.122], [-1.612, 5.446, 23.112], [-0.467, 10.039, 23.112], [2.2, 8.601, 24.242], [-1.218, 7.071, 24.235], [-0.079, 11.673, 24.236], [1.052, 4.013, 24.211], [-0.86, 3.679, 24.718], [0.293, 8.272, 24.757], [-3.132, 6.738, 24.795], [2.56, 5.201, 24.737], [3.669, 7.339, 24.76], [0.262, 5.822, 24.747], [1.397, 10.409, 24.748], [-2.026, 8.868, 24.72], [0.607, 2.415, 25.264], [1.776, 7.004, 25.3], [-1.631, 5.496, 25.257], [-0.514, 10.074, 25.262]]}, "structure_relaxed_in_r2scan": {"lattice_angstrom": [[4.557, 6.128, 0.0], [-4.557, 6.128, 0.0], [1.266, 2.736, 41.604]], "species": ["Ni", "Ni", "Ni", "Ni", "B", "B", "B", "B", "Ni", "Ni", "Ni", "Ni", "B", "B", "B", "Ni", "B", "Ni", "Ni", "Ni", "Ni", "Ni", "Ni", "Ni", "B", "B", "B", "B", "O", "O", "O", "Ga", "Ga", "Ga", "O", "O", "O", "Ga", "Ga", "Ga", "O", "O", "O", "O", "O", "O", "Ga", "Ga", "Ga", "O", "O", "O", "Ga", "Ga", "Ga", "O", "O", "O", "O", "O", "O", "Ga", "Ga", "Ga", "O", "O", "O", "Ga", "Ga", "Ga", "O", "O", "O", "O", "O", "O", "Ga", "Ga", "Ga", "O", "O", "O", "Ga", "Ga", "Ga", "O", "O", "O", "O", "O", "O", "Ga", "Ga", "Ga", "O", "O", "O", "Ga", "Ga", "Ga", "O", "O", "O", "O", "O", "O", "Ga", "Ga", "Ga", "O", "O", "O", "Ga", "Ga", "Ga", "O", "O", "O", "O", "O", "O", "Ga", "Ga", "Ga", "O", "O", "O", "Ga", "Ga", "Ga", "O", "O", "O", "O", "O", "O", "Ga", "Ga", "Ga", "O", "O", "O", "Ga", "Ga", "Ga", "O", "O", "O", "B", "B", "B", "B", "B", "Ni", "Ni", "Ni", "Ni", "Ni", "Ni", "Ni", "Ni", "B", "B", "B", "Ni", "Ni", "Ni", "Ni", "B", "B", "B", "B", "Ni", "Ni", "Ni", "Ni", "B", "B", "B", "B", "Ni", "Ni", "Ni", "Ni", "Ni", "Ni", "Ni", "Ni", "B", "B", "B", "B", "Ni", "Ni", "Ni", "Ni", "B", "B", "B", "B", "Ni", "Ni", "Ni", "Ni", "B", "B", "B", "B", "Ni", "Ni", "Ni", "Ni", "Ni", "Ni", "Ni", "Ni", "B", "B", "B", "B", "Ni", "Ni", "Ni", "Ni", "B", "B", "B", "B", "Ni", "Ni", "Ni", "Ni", "B", "B", "B", "B", "Ni", "Ni", "Ni", "Ni", "Ni", "Ni", "Ni", "Ni", "B", "B", "B", "B"], "cartesian_positions_angstrom": [[-0.348, 1.358, -15.241], [-1.441, 8.992, -15.234], [0.865, 5.952, -15.14], [-2.53, 4.451, -15.156], [-4.095, 5.608, -14.861], [-0.714, 7.088, -14.762], [-1.836, 2.553, -14.773], [1.592, 4.025, -14.766], [0.766, 8.51, -14.511], [-2.657, 6.97, -14.5], [-0.292, 3.818, -14.41], [3.144, 5.244, -14.448], [0.44, 6.83, -13.275], [-3.087, 5.226, -13.29], [-0.679, 2.233, -13.318], [-1.17, 5.643, -13.151], [2.694, 3.597, -13.357], [2.323, 7.225, -13.156], [0.024, 0.397, -13.015], [1.144, 2.56, -12.756], [1.387, 5.002, -12.72], [-1.11, 8.016, -12.807], [-2.184, 3.494, -12.749], [-0.116, 10.243, -12.558], [0.816, 8.474, -12.505], [-2.813, 6.792, -12.016], [3.098, 5.833, -11.856], [0.026, 5.962, -11.717], [-2.931, 6.461, -10.675], [3.053, 6.197, -10.551], [-0.008, 6.306, -10.449], [1.464, 3.441, -10.412], [-1.608, 3.388, -10.376], [-0.004, 9.515, -10.273], [-0.057, 2.433, -9.878], [-1.56, 8.607, -9.806], [1.486, 8.483, -9.752], [0.04, 0.56, -9.45], [1.544, 6.642, -9.309], [-1.542, 6.722, -9.335], [0.045, 10.868, -8.878], [-1.553, 4.722, -8.877], [1.507, 4.706, -8.854], [3.066, 6.763, -8.063], [-3.055, 6.797, -8.079], [-0.021, 6.772, -8.02], [-0.014, 4.825, -7.464], [-3.032, 4.823, -7.469], [3.045, 4.832, -7.452], [-0.006, 2.947, -7.083], [-1.511, 9.079, -7.069], [1.523, 9.07, -7.053], [3.042, 8.102, -6.769], [1.518, 1.999, -6.771], [0.003, 8.113, -6.744], [-1.527, 5.186, -6.274], [0.007, 11.31, -6.277], [1.518, 5.184, -6.275], [3.04, 7.609, -5.011], [-0.001, 7.606, -4.998], [-3.038, 7.618, -5.017], [-1.519, 4.751, -4.484], [0.0, 10.878, -4.484], [1.519, 4.751, -4.484], [-1.519, 9.885, -4.196], [0.0, 3.757, -4.196], [1.519, 9.885, -4.196], [-1.519, 7.976, -3.866], [0.0, 1.848, -3.866], [1.519, 7.976, -3.866], [-1.519, 6.085, -3.178], [0.0, 12.213, -3.178], [1.519, 6.085, -3.178], [3.038, 8.141, -2.462], [0.0, 8.141, -2.462], [-3.038, 8.141, -2.462], [3.038, 6.251, -1.775], [0.0, 6.251, -1.775], [-3.038, 6.251, -1.775], [3.038, 4.341, -1.445], [0.0, 4.341, -1.445], [-3.038, 4.341, -1.445], [-1.519, 3.348, -1.156], [0.0, 9.476, -1.156], [1.519, 3.348, -1.156], [-1.519, 6.604, -0.616], [0.0, 0.476, -0.616], [1.519, 6.604, -0.616], [-1.519, 2.88, 0.616], [0.0, 9.008, 0.616], [1.519, 2.88, 0.616], [-1.519, 6.136, 1.156], [0.0, 0.008, 1.156], [1.519, 6.136, 1.156], [3.038, 5.143, 1.445], [0.0, 5.143, 1.445], [-3.038, 5.143, 1.445], [-1.519, 9.361, 1.775], [0.0, 3.233, 1.775], [1.519, 9.361, 1.775], [-1.519, 7.471, 2.462], [0.0, 1.343, 2.462], [1.519, 7.471, 2.462], [-1.519, 3.399, 3.178], [0.0, 9.527, 3.178], [1.519, 3.399, 3.178], [3.038, 7.636, 3.866], [0.0, 7.636, 3.866], [-3.038, 7.636, 3.866], [3.038, 5.727, 4.196], [0.0, 5.727, 4.196], [-3.038, 5.727, 4.196], [-1.519, 4.734, 4.484], [0.0, 10.861, 4.484], [1.519, 4.734, 4.484], [-1.518, 8.002, 5.008], [-0.0, 1.864, 5.02], [1.521, 7.995, 5.006], [-1.51, 4.28, 6.269], [0.012, 10.406, 6.265], [1.521, 4.286, 6.272], [1.526, 7.477, 6.753], [-1.515, 7.501, 6.764], [0.009, 1.36, 6.78], [0.0, 6.52, 7.048], [-3.026, 6.522, 7.055], [3.045, 6.515, 7.071], [3.052, 4.632, 7.439], [-3.02, 4.637, 7.45], [-0.002, 4.635, 7.454], [1.555, 8.813, 8.041], [-1.512, 8.844, 8.051], [0.006, 2.695, 8.086], [0.056, 10.885, 8.84], [1.494, 4.739, 8.865], [-1.502, 4.731, 8.879], [0.02, 8.931, 9.324], [-1.503, 2.755, 9.401], [1.504, 2.826, 9.428], [0.025, 7.057, 9.735], [-2.98, 7.092, 9.769], [3.116, 6.984, 9.819], [-1.473, 6.078, 10.284], [1.545, 6.07, 10.277], [-4.447, 6.036, 10.345], [1.51, 9.178, 10.552], [-1.476, 9.412, 10.519], [-0.06, 3.068, 10.683], [-1.371, 9.814, 11.81], [1.399, 9.006, 11.912], [-0.134, 2.765, 12.038], [-2.479, 5.721, 12.321], [0.995, 7.242, 12.444], [0.349, 10.791, 12.575], [1.856, 5.425, 12.568], [-0.575, 6.044, 12.727], [0.59, 0.906, 12.729], [2.811, 7.698, 12.874], [1.709, 3.022, 12.954], [-0.411, 8.506, 13.048], [-1.795, 3.897, 13.114], [-2.065, 7.349, 13.227], [0.228, 4.286, 13.254], [3.608, 5.973, 13.373], [-1.366, 10.399, 14.377], [-2.536, 5.766, 14.409], [-0.199, 2.618, 14.451], [1.023, 7.136, 14.451], [-0.932, 7.051, 14.677], [2.424, 8.582, 14.761], [0.148, 11.6, 14.804], [1.291, 3.956, 14.805], [0.88, 9.707, 15.119], [-0.296, 5.089, 15.109], [-2.481, 8.19, 15.163], [3.198, 6.682, 15.209], [-1.002, 2.204, 16.282], [0.112, 6.78, 16.229], [-3.294, 5.233, 16.253], [2.425, 3.73, 16.241], [0.514, 3.38, 16.779], [1.641, 7.97, 16.753], [-1.776, 6.431, 16.734], [-0.64, 11.036, 16.778], [0.475, 0.925, 16.822], [1.597, 5.524, 16.781], [-1.818, 3.986, 16.807], [-0.668, 8.588, 16.824], [-2.574, 8.235, 17.292], [3.11, 6.713, 17.311], [-0.309, 5.187, 17.271], [0.836, 9.775, 17.276], [-1.046, 2.232, 18.423], [0.083, 6.821, 18.406], [-3.326, 5.291, 18.416], [2.376, 3.764, 18.412], [4.235, 6.453, 18.76], [0.814, 4.919, 18.733], [1.957, 9.519, 18.746], [-1.457, 7.993, 18.76], [-3.35, 7.732, 19.149], [2.335, 6.198, 19.148], [-1.076, 4.665, 19.146], [0.066, 9.265, 19.152], [-1.533, 3.023, 20.264], [-0.389, 7.616, 20.258], [-3.808, 6.088, 20.261], [1.887, 4.55, 20.254], [-0.751, 1.224, 20.721], [0.39, 5.82, 20.712], [-3.031, 4.292, 20.716], [-1.888, 8.884, 20.721], [0.348, 3.386, 20.839], [1.484, 7.98, 20.842], [-1.93, 6.451, 20.843], [-0.795, 11.046, 20.84], [1.128, 1.589, 21.299], [2.263, 6.186, 21.301], [-1.154, 4.653, 21.289], [-0.012, 9.25, 21.297], [-1.619, 3.01, 22.403], [-0.466, 7.606, 22.412], [-3.881, 6.075, 22.412], [1.814, 4.537, 22.406], [-0.086, 4.277, 22.785], [1.054, 8.875, 22.82], [-2.36, 7.358, 22.822], [3.338, 5.82, 22.801], [0.629, 2.374, 23.138], [1.786, 6.978, 23.152], [-1.632, 5.453, 23.137], [-0.495, 10.042, 23.144], [2.176, 8.62, 24.286], [-1.238, 7.091, 24.278], [-0.102, 11.693, 24.262], [1.031, 4.038, 24.249], [-0.88, 3.688, 24.71], [0.277, 8.283, 24.761], [-3.148, 6.753, 24.785], [2.54, 5.214, 24.749], [3.642, 7.366, 24.802], [0.233, 5.849, 24.82], [1.372, 10.429, 24.795], [-2.056, 8.89, 24.778], [0.585, 2.425, 25.302], [1.75, 7.022, 25.34], [-1.659, 5.501, 25.293], [-0.536, 10.068, 25.301]]}}], "notes_on_the_results": {"notes": ["the search could add or remove atoms at the chemical potentials given, as if from a reservoir, and the interface energy includes what that gained; had the two crystals been their only source, with pure elements left over, the same cells would give 1.60 J/m², or less if those elements reacted in turn", "the valence edge is the highest level on the k-mesh, without spin–orbit coupling, so the gap and the hole barrier may be a little over this method's converged values"]}, "run_times": ["structure search with the learned potential PET-MAD, 3 runs (220 to 248 atoms): 1,482 to 2,233 s each on 16 vCPUs (AMD EPYC).", "r²SCAN relaxation, 3 runs (220 to 248 atoms): 303 to 675 s each on 16 vCPUs (AMD EPYC, Intel Xeon).", "r²SCAN single point (220 atoms): 1,247 s on 16 vCPUs (AMD EPYC).", "r²SCAN single point, 2 runs (247 to 248 atoms): 398 to 694 s each on 16 vCPUs (AMD EPYC, Intel Xeon)."]}